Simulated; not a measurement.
{"formula": "AgIn5Te8", "space_group": "P-42m", "property": "spin–orbit splittings at the band edges", "method": {"name": "r²SCAN with spin–orbit coupling", "program": "dft", "known_error": "In our tests on 11 semiconductors with no atom heavier than tellurium, r²SCAN's split-off energies were typically 5% under the measured ones (in Carrier and Wei, arXiv:cond-mat/0403409), while its gaps are usually too narrow, and its spin splittings have had only one test against measurement (Sakano et al., arXiv:1205.3005)."}, "notes": ["The bands, and so the gap, were made self-consistent with spin–orbit coupling, with no atom moved.", "The remaining notes are on the crystal's structure and ground state.", "r²SCAN+rVV10 puts Cu's and Ag's filled d levels too high, so such a compound's gap is typically 0.6 to 1.1 eV too narrow, and can close.", "With spin–orbit coupling a gap in r²SCAN+rVV10 is usually too narrow, so it needn't be nearer the real one than the gap without."], "structure": {"cell": {"a": 6.23, "c": 12.595}, "sites": [["Ag", "1a", 0, 0, 0], ["In", "1b", 0.5, 0.5, 0.5], ["In", "4m", 0, 0.5, 0.244], ["Te", "4n", 0.2232, 0.2232, 0.3877], ["Te", "4n", 0.2727, 0.2727, 0.8883]], "relaxed_in": "r²SCAN+rVV10", "starting_structure": "a calculated one from the Materials Project"}, "values": {"r²SCAN_gap_without_the_coupling_eV": 0.76, "r²SCAN_gap_with_the_coupling_eV": 0.58, "valence_top_at": "Γ", "conduction_bottom_at": "Γ", "valence_spin_splitting_meV": 0, "valence_spin_splitting_coefficient_α_eV_Å": 0.23, "conduction_spin_splitting_meV": 0, "conduction_spin_splitting_coefficient_α_eV_Å": 0.11}, "measured": ["Measured: band gap 1.11 eV (optical)."], "ground_state": {"method": "r²SCAN+rVV10", "program": "dft", "energy_above_hull_meV_per_atom": 0, "magnetic_order": "none"}, "notes_on_the_results": {"notes": ["Without the coupling, neither edge is a threefold level that lies clear of the other bands, so no split-off energy is given.", "Spins at the valence edge: the band's two branches lie within 1 meV of each other. Near Γ they part by 2αk, with a linear coefficient α of 0.23 eV Å across [0 0 1] and next to nothing along it. The two branches carry next to no spin.", "Spins at the conduction edge: the band's two branches lie within 1 meV of each other. Near Γ they part by 2αk, with a linear coefficient α of 0.11 eV Å across [0 0 1] and next to nothing along it. The spins turn the opposite way to k as k goes round the point, in Dresselhaus's pattern. Their component along any one axis makes up at most 50% of their squared length, with each direction of k weighted by its splitting squared. Rashba's pattern makes up 0% of the spins' squared length, with the same weights."]}, "run_times": {"this_property": ["r²SCAN single point, 2 runs (14 atoms): 14 s (18 k-points) and 28 s (72 k-points) on 4 vCPUs (AMD EPYC).", "r²SCAN single point with band energies, 2 runs (14 atoms, 72 k-points): 17 s (bands at 24 k-points) and 23 s (bands at 45 k-points) on 16 vCPUs (AMD EPYC).", "r²SCAN+SOC single point with band energies (14 atoms, 36 k-points, with a search for the band edges over many further k-points): 87 s on 16 vCPUs (AMD EPYC).", "Together these used 37 vCPU-minutes."]}}